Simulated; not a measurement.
{"formula": "Mn4AlSnC2", "space_group": "P-6m2", "property": "altermagnetism and spin splitting", "method": {"name": "r²SCAN", "program": "dft", "known_error": "Its classing of a given order agreed with a second analysis for all 137 antiferromagnets in our tests, so it is as sure as the calculated order and structure."}, "notes": ["The values leave out spin–orbit coupling.", "The remaining notes are on the crystal's structure and ground state.", "r²SCAN puts grey tin, the reference for Sn, about 0.1 eV per atom too far below white tin, the metal (against the real difference in Mehl et al., arXiv:2010.07168). So a metal's formation energy can be about 0.1 eV too high for each Sn atom, as our fit to measured intermetallics also finds, with a wide scatter. That changes its energy above the hull only where elemental Sn is a competing phase.", "r²SCAN can give a metal moments that are too large, or that the real one lacks, and can choose the wrong order."], "structure": {"cell": {"a": 2.978, "c": 12.902}, "sites": [["Mn", "2g", 0, 0, 0.32], ["Mn", "2h", "1/3", "2/3", 0.1614], ["Al", "1a", 0, 0, 0], ["Sn", "1d", "1/3", "2/3", 0.5], ["C", "2i", "2/3", "1/3", 0.2403]], "relaxed_in": "r²SCAN", "starting_structure": "a calculated one from the Open Quantum Materials Database"}, "values": {"is_altermagnet": false, "largest_spin_moment_within_a_sphere_μB": 2.54, "best_other_order_less_best_altermagnet_meV_per_magnetic_atom": -16}, "ground_state": {"method": "r²SCAN", "program": "dft", "energy_above_hull_meV_per_atom": 105, "magnetic_order": "antiferromagnetic"}, "notes_on_the_results": {"notes": ["In the calculated order, spins are parallel out to 4.00 Å, and opposed in all of the Mn2–Mn2 pairs at 4.16 Å and in none of the Mn1–Mn1 pairs at 4.64 Å. An element's sites are numbered as they come in the structure. The real crystal's pattern can be another.", "It isn't an altermagnet, since a translation takes one spin's atoms to the other's, which makes the two spins' bands the same at every k-point. Of the orders that were searched, the best altermagnet lies 16 meV per Mn higher."]}}